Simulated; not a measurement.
{"formula": "BaYCuSeS2", "space_group": "Cmcm", "property": "band gap under pressure", "method": {"name": "r²SCAN, from cells of slightly less and more volume with the shape and atoms relaxed, at 0 K", "program": "dft", "known_error": "In our tests of r²SCAN on nine mostly stiff crystals without moments, the gap's dE/d ln V was on average 1.0 eV from the measured one and its dE/dP 7 meV per GPa, though a soft crystal's error per GPa can be many times that."}, "notes": ["The remaining notes are on the crystal's structure and ground state.", "r²SCAN puts Cu's and Ag's filled d levels too high, so such a compound's gap is typically 0.6 to 1.1 eV too narrow, and can close."], "caution": "Some of these results are doubtful; see the notes after them.", "structure": {"cell": {"a": 4.056, "b": 13.781, "c": 10.526}, "sites": [["Ba", "4c", 0, 0.2439, 0.25], ["Y", "4a", 0, 0, 0], ["Cu", "4c", 0, 0.532, 0.25], ["Se", "4c", 0, 0.9259, 0.25], ["S", "8f", 0, 0.3732, 0.5679]], "relaxed_in": "r²SCAN", "starting_structure": "a calculated one from the Open Quantum Materials Database"}, "values": {"gap_slope_with_pressure_meV_per_GPa": -2.1, "gap_slope_with_log_volume_eV": 0.1, "least_direct_gap_slope_with_log_volume_eV": -0.53, "hydrostatic_bulk_modulus_GPa": 50.6}, "ground_state": {"method": "r²SCAN", "program": "dft", "energy_above_hull_meV_per_atom": 21, "band_gap_eV": 1.35, "magnetic_order": "none"}, "notes_on_the_results": {"notes": ["With 2% less and more volume (steps of 0.02 in ln V), and the shape and atoms relaxed, the pressure changes by +1.06 and −0.96 GPa, which is a bulk modulus of 50.6 GPa. Each 1% of volume changes a by 0.23%, b by 0.42% and c by 0.34%.", "The r²SCAN gap changes by −3 meV when squeezed and by +1 meV when stretched, so dE/d ln V is 0.10 eV and dE/dP is −2.1 meV per GPa. The two sides differ, so that slope is rough.", "The least direct gap changes by +10 meV when squeezed and by −11 meV when stretched, so its dE/d ln V is −0.53 eV and its dE/dP is 10.5 meV per GPa.", "In this method a strain lowers the structure's energy, so it is mechanically unstable, and these results are for it with its symmetry kept.", "A slope of under 1 eV in the volume is within the method's error, so even its sign is unsure."]}, "run_times": {"this_property": ["r²SCAN relaxation in a fixed cell, 6 runs (12 atoms, 144 k-points): from 7 s (3 steps) to 20 s (5 steps) on 16 vCPUs (AMD EPYC), summing to 90 s.", "r²SCAN single point with band energies, 3 runs (12 atoms, 48 k-points, bands at 31 k-points): 12 to 21 s each on 4 vCPUs (AMD EPYC), summing to 51 s.", "Together these used 27 vCPU-minutes."]}}